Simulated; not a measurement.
{"formula": "Ca4CoO6", "space_group": "R-3c", "property": "orbital make-up of the electronic states", "method": {"name": "r²SCAN+U (U = 2.3 eV on Co), with Löwdin's projections of the states", "program": "our DFT code", "known_error": "In our tests on eleven compounds of Cr to Ni, VASP's U, which acts on other orbitals than our DFT code's, gave the d states 1 to 9 points more of the valence edge, in one made the lowest empty state another band's, and moved the d states' centre up by up to 0.4 eV and the anion's p down by up to 0.6 in the five where those were compared, while another choice of orbitals often changes a share by 10 to 60% of itself."}, "notes": ["Our DFT code projects the states on free atoms' orbitals, made orthogonal by Löwdin's method, and our own script averages over energy, so counts and shares are approximate.", "A shell's centre is the mean energy of the middle 80% of its filled states, over all its element's atoms, and its marks are the means around their 10% and 90% points. Its count includes its share of the bonds, so a formally empty shell has one too.", "What a shell has below the lowest energy that is counted, as in the 2s bands of N, O and F, is left out, so its count can be short.", "Energies are from the valence-band top, and states are counted down to −12 eV. A shell may have gaps between its marks, so its centre is a mean and needn't be a level. Weight in a distant band can pull a mark far out, and the centre too.", "The U lowers the filled states of the shell that it acts on and raises the empty ones, so these figures depend on its size.", "The shares of the highest filled and the lowest empty state are means over any states that are degenerate with them. Those within 0.3 eV can differ, since a flatter band nearby can outweigh that state.", "The rest of the states lies in shells that aren't named, such as most elements' outer s, or in no orbital, as between the atoms. Most metals' empty p shells aren't projected on, so their neighbours' counts and shares take in part of that weight.", "The empty d shell of Ca is projected on for the shares, and not for the counts.", "The d shell of Ca is wide enough to take in part of the neighbours' states, so its weight in the filled states can be too high.", "The remaining notes are on the crystal's structure and ground state.", "In our tests on oxides, the gap in r²SCAN with a U missed measured ones by 0.5 eV on average, and was about as often too wide as too narrow.", "r²SCAN+U can choose the wrong magnetic order, or give one to a crystal that really has none."], "caution": "The crystal's structure or ground state is in some doubt; see the notes after the results.", "values": {"filled_shells": {"Co 3d": {"electrons_per_atom": 7.0, "centre_eV": -3.34, "lower_mark_eV": -5.0, "upper_mark_eV": -0.6}, "O 2p": {"electrons_per_atom": 5.2, "centre_eV": -1.79, "lower_mark_eV": -3.9, "upper_mark_eV": -0.4}}, "shares_within_0.3_eV_of_the_valence_band_top_percent": {"O 2p": 80, "Co 3d": 15, "Ca 3d": 3, "the rest": 2}, "shares_within_0.3_eV_of_the_conduction_band_bottom_percent": {"Co 3d": 66, "O 2p": 27, "Ca 3d": 4, "the rest": 3}, "shares_of_the_highest_filled_state_percent": {"O 2p": 71, "Co 3d": 26, "Ca 3d": 1, "the rest": 2}, "shares_of_the_lowest_empty_state_percent": {"Co 3d": 72, "O 2p": 20, "Ca 3d": 5, "the rest": 3}}, "structure": {"cell": {"a": 9.114, "c": 11.065}, "sites": [["Ca", "6a", 0, 0, 0.25], ["Ca", "18e", 0.369, 0, 0.25], ["Co", "6b", 0, 0, 0], ["O", "36f", 0.0293, 0.1846, 0.4003]], "relaxed_in": "r²SCAN+U (U = 2.3 eV on Co)", "starting_structure": "a calculated one from the Alexandria database"}, "ground_state": {"method": "r²SCAN+U", "program": "our DFT code", "energy_above_hull_meV_per_atom": 20, "magnetic_order": "antiferromagnetic"}, "notes_on_the_results": {"notes": ["The remaining notes are on the crystal's structure and ground state.", "The electrons with a U may settle in several states, and this is the lowest that a search found in this cell."]}, "run_times": {"this_property": ["Our DFT code, r²SCAN+U single point with density of states, 2 runs (22 atoms, 4×4×4 k-mesh, 9×9×9 k-mesh for the density of states, spin-polarised): 2.6 to 7.7 min each on 16 vCPUs (AMD EPYC).", "Of these, the runs added for the analysis of the shells (methods run: r²SCAN+U) used 41 vCPU-minutes.", "Of these, the runs added for the analysis of the band edges (methods run: r²SCAN+U) used 2.1 vCPU-hours.", "A calculation may also rest on runs that weren't added for it."]}}